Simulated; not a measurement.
{"formula": "Zn2Mo3O8", "space_group": "P6_3mc", "property": "core-level binding energy in X-ray photoemission", "of": {"line": "Mo 3d5/2"}, "method": {"name": "r²SCAN+U (U = 2.7 eV on Mo) without the valence electrons' spin–orbit coupling, with a core electron taken out of one atom in a supercell of 78 atoms, and the valence electrons relaxed (ΔSCF)", "program": "dft", "known_error": "We have set no line with a U against a measurement. Without one, r²SCAN's own energies in crystals with a gap were usually too high, by up to 1.3 eV for a 1s line and 3.8 for others."}, "notes": ["The hole leaves the supercell charged. The DFT code adds 0.35 eV for its periodic images, with the electrons' permittivity of 4.5 to 7.1 that it gives in r²SCAN.", "Counted from the valence band's top, an energy tells as much of that top as of the atom's charge, and a spectrum that is counted from the Fermi level would lie higher.", "The energies are the calculation's own, with no measured line to set their scale. In the supercell, the DFT code's search for a lower state of the electrons was off. Satellites, vibrations and surfaces are left out.", "The remaining notes are on the crystal's structure and ground state.", "In our tests on oxides, the gap in r²SCAN with a U missed measured ones by 0.5 eV on average, and was about as often too wide as too narrow.", "A U works against bonds between atoms of Mo or W, and favours moments in their place: in our tests with r²SCAN, it removed the pairs of MoO₂'s measured structure, and took the real La₂Mo₂O₇ from 9 to 67 meV per atom above the hull. This crystal has such bonds, so its energy above the hull is probably too high."], "values": {"binding_energy_from_the_valence_band_top_eV": 229.47, "counted_from": "the valence band's top"}, "structure": {"cell": {"a": 5.773, "c": 9.91}, "sites": [["Zn", "2b", "1/3", "2/3", 0], ["Zn", "2b", "1/3", "2/3", 0.4318], ["Mo", "6c", 0.1454, 0.8546, 0.6982], ["O", "2a", 0, 0, 0.0554], ["O", "2b", "1/3", "2/3", 0.8039], ["O", "6c", 0.1669, 0.8331, 0.3146], ["O", "6c", 0.4882, 0.5118, 0.5831]], "relaxed_in": "r²SCAN+U (U = 2.7 eV on Mo)", "starting_structure": "a measured one from the Crystallography Open Database"}, "ground_state": {"method": "r²SCAN+U", "program": "dft", "energy_above_hull_meV_per_atom": 94, "magnetic_order": "none"}, "notes_on_the_results": {"notes": ["The same calculation in plain r²SCAN gives 229.63 eV."]}, "run_times": {"this_property": ["r²SCAN+U single point (26 atoms, 24 k-points): 9 s on 4 vCPUs (AMD EPYC).", "r²SCAN DFPT permittivity and Born charges with their ground state (26 atoms, 75 k-points, 144-point k-mesh for the field's response in a reduced basis): 2.0 min on 16 vCPUs (AMD EPYC).", "pydefect, image-charge correction: 2 s on 4 vCPUs (Intel Xeon).", "r²SCAN+U ΔSCF core-level binding energy from a ground state and a spin-polarised core-hole run (78 atoms, 2×2×2 k-mesh): 1.9 min on 16 vCPUs (AMD EPYC).", "r²SCAN single point (26 atoms, 24 k-points): 7 s on 4 vCPUs (AMD EPYC).", "r²SCAN ΔSCF core-level binding energy from a ground state and a spin-polarised core-hole run (78 atoms, 2×2×2 k-mesh): 58 s on 16 vCPUs (AMD EPYC).", "Together these used 80 vCPU-minutes."]}}